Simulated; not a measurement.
{"molecule": "Zr(NCO)(OMe)3", "what": "The cross section and rate for the ionisation of (isocyanato)trimethoxozirconium by electrons, with its polarisability, in the gas", "formula": "C4H9NO4Zr", "ligands": {"NCO": "isocyanato", "OMe": "methoxo"}, "about": "Each species is calculated as one molecule in vacuum, in its lowest form found. Molecules are chosen to fill series, and some have never been made.", "series": ["The ions of Zr(OMe)3X, in the gas", "The ions of Zr(NCO)X3, in the gas", "The ions of Zr(NCO)₄₋ₙ(OMe)ₙ, in the gas"], "method": {"structure": "The lowest form found of the neutral, a singlet, from starts that the learned potential OrbMol-v2 proposed. It was relaxed in ωB97X-D3(BJ), in PySCF.", "cross_section": "The binary-encounter-Bethe (BEB) model of Kim and Rudd (Phys. Rev. A 50, 3954), a formula with no fitted constant, on the binding and kinetic energies of Hartree–Fock orbitals from PySCF 2.15.1. Those are in def2-TZVP. The level with the largest share (98%) of the orbital that ωB97X-D3(BJ)'s ion lacks is moved to ωB97M-V's vertical ionisation energy, as is any that lies above that, and the others keep Hartree–Fock's energies, which are often too deep. The rates depend strongly on those levels, so they're rougher than the peak. It's the total over all the ions that a collision gives, but leaves out excitation followed by autoionisation. Orbitals of like energies are listed together. Atoms beyond Ne have that basis uncontracted, and SBKJC core potentials, after Huo and Kim (Chem. Phys. Lett. 319, 576). Ionisation from those cores is left out.", "on_G₀W₀'s_levels": "The same sum, on ωB97X-D3(BJ)'s orbitals in that basis, with their binding energies from PySCF's G₀W₀ (density-fitted, by analytic continuation), and with no level moved. Each estimates a band of the photoelectron spectrum, without spin–orbit coupling, though beyond about 20 eV a real band often breaks up into satellites. Levels that DFT puts deeper than 40 eV only keep DFT's energies, and are marked so. A level's make-up is Löwdin's, in the free atoms' orbitals.", "dipole_and_polarisability": "ωB97M-V without its VV10 term, in PySCF, with all electrons in x2c-TZVPPall and diffuse functions. The polarisability is the electronic part alone, from the dipole in small static fields."}, "checks_against_measurements": ["On 1 measured peak cross section of a transition metal's compound, BEB on Hartree–Fock's levels is off by 0.30 Å² (2.0%), but that is too few to judge. BEB on G₀W₀'s levels is off by 9.7%.", "The rates, and the cross sections away from the peak, aren't checked.", "On 23 measured first photoelectron bands of transition metals' compounds (mostly closed shells), G₀W₀ is off by a mean of 0.25 eV (2.6%) and at most 0.7 eV, which passes the limit of 5% that was set beforehand. Their deeper levels aren't checked.", "On 16 measured polarisabilities (of hydrides, halides, three metallocenes and OsO4), ωB97M-V is off by a mean of 0.31 Å³ (3.6%), which passes the limit of 6% that was set beforehand, as do its trends. It had no case like this one, so this counts as unchecked."], "vertical_ionisation_energy_eV": {"ωB97M-V": 10.09, "PBE0-D3(BJ)": 9.51, "r²SCAN-D4": 9.02, "B2GP-PLYP-D3(BJ)": 10.18}, "Hartree–Fock_orbitals_[binding_eV,kinetic_eV,electrons]": [[11.4, 50.7, 4, "moved to the ionisation energy"], [11.9, 54.0, 2], [12.3, 49.8, 6], [12.9, 45.6, 4], [16.7, 43.7, 8], [16.8, 34.3, 2], [17.0, 38.2, 6], [17.3, 45.7, 6], [17.7, 54.5, 2], [19.5, 68.3, 2], [24.8, 44.1, 6], [32.8, 60.1, 2], [35.5, 70.2, 6], [38.9, 74.7, 2], [42.8, 42.0, 6], [69.6, 27.7, 2], [307.6, 436.0, 8], [423.0, 601.8, 2], [559.3, 794.4, 8]], "BEB_cross_section_Å²": {"12 eV": 0.378, "15 eV": 1.89, "20 eV": 5.43, "30 eV": 11.9, "50 eV": 18.0, "70 eV": 20.0, "100 eV": 20.3, "200 eV": 17.0, "500 eV": 10.4, "1000 eV": 6.45}, "its_peak": {"eV": 88, "Å²": 20.4}, "BEB_rate_coefficient_for_Maxwellian_electrons_m³_per_s": {"kT = 2 eV": {"value": 2.9e-16, "with_the_methods'_highest_and_lowest_ionisation_energies": [2.8e-16, 4.6e-16]}, "kT = 3 eV": {"value": 2.7e-15, "with_the_methods'_highest_and_lowest_ionisation_energies": [2.6e-15, 3.5e-15]}, "kT = 5 eV": {"value": 2e-14, "with_the_methods'_highest_and_lowest_ionisation_energies": [2e-14, 2.3e-14]}, "kT = 10 eV": {"value": 1.2e-13, "with_the_methods'_highest_and_lowest_ionisation_energies": [1.2e-13, 1.3e-13]}}, "on_G₀W₀'s_levels": {"G₀W₀_levels_[binding_eV,kinetic_eV,electrons,make-up]": [[10.3, 54.9, 4, "48% O 2p, 44% N 2p"], [10.5, 58.0, 2, "76% O 2p"], [11.0, 52.4, 6, "64% O 2p"], [11.6, 47.6, 4, "51% O 2p"], [15.0, 45.8, 4, "42% O 2p, 38% C 2p"], [15.3, 45.9, 2, "26% C 2p, 24% N 2p"], [15.5, 37.4, 8, "43% C 2p, 30% O 2p"], [15.6, 32.8, 2, "50% C 2p, 25% H 1s"], [15.7, 48.0, 8, "42% O 2p, 26% C 2p"], [16.8, 68.5, 2, "47% O 2p"], [22.1, 46.1, 6, "36% C 2s, 31% H 1s"], [27.6, 61.7, 2, "43% N 2s, 27% C 2p"], [30.2, 71.0, 6, "61% O 2s"], [32.9, 75.8, 2, "56% O 2s"], [37.7, 41.0, 6, "91% Zr 4p"], [61.2, 27.8, 2, "96% Zr 4s", "DFT's"], [281.3, 435.5, 8, "99% C 1s", "DFT's"], [391.6, 601.2, 2, "100% N 1s", "DFT's"], [523.0, 793.8, 8, "100% O 1s", "DFT's"]], "BEB_cross_section_Å²": {"12 eV": 0.72, "15 eV": 2.65, "20 eV": 7.49, "30 eV": 14.8, "50 eV": 21.5, "70 eV": 23.4, "100 eV": 23.5, "200 eV": 19.4, "500 eV": 11.8, "1000 eV": 7.25}, "its_peak": {"eV": 84, "Å²": 23.7}, "BEB_rate_coefficient_for_Maxwellian_electrons_m³_per_s": {"kT = 2 eV": 4.3e-16, "kT = 3 eV": 3.8e-15, "kT = 5 eV": 2.7e-14, "kT = 10 eV": 1.5e-13}, "agreement": "Its first level, at 10.28 eV, is 2% above ωB97M-V's vertical ionisation energy. Its peak is 16% above that on Hartree–Fock's levels, and its rate at kT = 3 eV is 43% above theirs."}, "in_ωB97M-V": {"dipole_moment_D": 4.86, "mean_polarisability_Å³": 17.6}, "atoms_in_ωB97X-D3(BJ)_Å": "Zr 0.000 0.000 0.000; O -3.512 -0.739 2.647; C -2.586 -0.539 1.950; N -1.643 -0.334 1.241; C -0.325 -1.634 -2.861; O -0.245 -0.973 -1.631; H -0.315 -0.909 -3.694; H 0.527 -2.324 -2.988; H -1.259 -2.219 -2.920; C 2.802 -1.016 1.441; O 1.585 -0.603 0.890; H 3.494 -0.161 1.542; H 3.280 -1.779 0.802; H 2.640 -1.452 2.442; C 0.325 3.220 -0.698; O 0.129 1.875 -0.369; H 0.277 3.364 -1.792; H -0.454 3.845 -0.230; H 1.311 3.567 -0.343", "run_times": ["ωB97X-D3(BJ) relaxations of a neutral species, with its vibrations, and its single points in four functionals and with spin–orbit coupling, and its ions at that structure, its Hartree–Fock orbitals and its dipole in small fields, in PySCF (19 atoms): 570 s on 16 vCPUs (AMD EPYC).", "ωB97X-D3(BJ) single points of a neutral and its cation, with the neutral's Hartree–Fock orbitals and G0W0 levels, in PySCF (19 atoms): 273 s on 16 vCPUs (AMD EPYC)."]}